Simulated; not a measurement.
{"formula": "Y6Sb3AsSe2", "space_group": "C2/m", "property": "electric field gradients and quadrupole couplings", "method": {"name": "r²SCAN+rVV10", "program": "dft", "known_error": "In our tests on 74 crystals, 83 quadrupole couplings of various elements lay typically 10% from the measured ones, and within 25% four times in five, though small ones can be far off."}, "notes": ["The gradients are for atoms at rest. Vzz is the tensor's principal value of largest size. A coupling is the size of eQVzz/h, for the isotope's tabulated quadrupole moment Q (Stone, IAEA, INDC(NDS)-0833, 2021). A site's number counts its element's sites in the structure's order.", "Spin–orbit coupling is left out, which can move the gradients at and beside Sb. In our tests it moved some heavy elements' by next to nothing, and Bi's in Bi₂Se₃ by over half."], "values": {"sites": {"Y1": {"Vzz_1e21_V_per_m2": -2.66, "asymmetry": 0.18}, "Y2": {"Vzz_1e21_V_per_m2": -2.8, "asymmetry": 0.22}, "Sb1": {"Vzz_1e21_V_per_m2": 3.51, "asymmetry": 0.02, "isotope": "121Sb", "quadrupole_coupling_size_MHz": 46.1, "highest_NQR_line_MHz": 13.8}, "Sb2": {"Vzz_1e21_V_per_m2": 2.27, "asymmetry": 0.61, "isotope": "121Sb", "quadrupole_coupling_size_MHz": 29.7, "highest_NQR_line_MHz": 8.39}, "As": {"Vzz_1e21_V_per_m2": -1.97, "asymmetry": 0.02, "Vzz_axis": "at 53° to its shortest bond (to Y)", "isotope": "75As", "quadrupole_coupling_size_MHz": 14.8, "highest_NQR_line_MHz": 7.41}, "Se": {"Vzz_1e21_V_per_m2": -2.66, "asymmetry": 0.01}}}, "structure": {"cell": {"a": 7.318, "b": 12.677, "c": 7.319, "beta": 109.46}, "sites": [["Y", "4i", 0.2535, 0, 0.7399], ["Y", "8j", 0.2426, 0.3366, 0.7379], ["Sb", "2a", 0, 0, 0], ["Sb", "4g", 0, 0.3309, 0], ["As", "2d", 0, 0.5, 0.5], ["Se", "4h", 0, 0.166, 0.5]], "relaxed_in": "r²SCAN+rVV10", "starting_structure": "a calculated one from the Alexandria database"}, "ground_state": {"method": "r²SCAN+rVV10", "program": "dft", "energy_above_hull_meV_per_atom": 17, "magnetic_order": "none"}, "notes_on_the_results": {"notes": ["By Löwdin's projections, As's p orbital along the axis of Vzz holds 1.36 electrons, and the two across it 1.36 each on average. These counts move charge from anions to cations, so they compare only between sites with like neighbours, and to about 0.03 electron. In our tests an imbalance of under 0.2 electron followed the gradient poorly.", "At Y1, Y2, Sb1, Sb2 and Se, a coarser mesh of k-points may change the gradient by up to a quarter, or by 0.04 × 10²¹ V/m² where it is small."]}, "run_times": {"this_property": ["r²SCAN+rVV10 single point with electric field gradients, 2 runs (12 atoms): 21 s (288 k-points) and 32 s (576 k-points) on 16 vCPUs (AMD EPYC).", "r²SCAN+rVV10 single point (12 atoms, 288 k-points): 28 s on 16 vCPUs (AMD EPYC).", "Together these used 22 vCPU-minutes."]}}